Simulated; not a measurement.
{"material": "amorphous SiZrO₄ on monolayer MoTe₂", "family": "amorphous insulators on monolayer channels", "design": {"channel": "MoTe2", "host": "Zr", "guest": "Si", "share": 0.5, "nitrogen": 0}, "what": "one periodic stack of amorphous SiZrO₄ and monolayer MoTe₂, with two interfaces", "formula": "Mo12Zr24H8O100Si24Te24", "method": "A stack is periodic, with one perfect trigonal prismatic sheet of 12 formula units between the two faces of a film of the insulator. The film was melted and quenched alone by the learned potential PET-MAD, with every mass set to 25 u, and four hydrogens on each face, which extra anions balance (two H₂O in an oxide). Restraints kept it within 21 Å, the anions apart, and each hydrogen on an anion near its face. That potential, with D3's dispersion, laid the sheet on the film and set the stack's height. Then r²SCAN+rVV10 relaxed its atoms for up to about eight steps at Γ, and r²SCAN at one other k-point lined up the sheet and the film's middle by the potentials at their atoms. The insulator's edges are medians over 6 cells of the glass alone, which PET-MAD quenched and r²SCAN relaxed. They are from PBE0 with 1/ε∞ of exact exchange, in one snapshot of PET-MAD's zero-point and 300 K vibrations. The sheet is cut from the 2H crystal, as r²SCAN+rVV10 relaxes that. Its edges are the free sheet's in HSE06, each moved as spin–orbit coupling moves r²SCAN's. The code is our DFT code, but for the crystal, the spin–orbit shifts and the glass's ε∞, which are VASP's.", "check_against_measurements": {"summary": "This method failed its check, against 20 barriers for holes by photoemission on MoS₂ and WS₂ of one or more layers. A change of insulator was 1.31 eV off (root mean square), where 0.5 was allowed and predicting no change gives 1.28. The values were 1.0 eV off, and the worst, one each of TiO₂ and ZnO, 2.5 eV. Three changes of channel on silica were 0.95 eV off, against 0.57. Six conduction edges by internal photoemission were from 0.4 eV too low to 1.4 eV too high. These figures are from before hydrogen was tethered to the anions in the melt. The channel's gap, which the barrier for electrons subtracts, is unchecked, as are the density, the permittivity and the bonds.", "properties": {}}, "caveats": ["The barriers rest on the dipoles of the film's faces, which the potential and the assumed amount of hydrogen set, and the standard errors leave that out. The potential feels no long-range field, and nothing keeps a film unpolarised. So a stack's barriers are for the film's middle, between faces whose own can differ by 2 eV. An insulator that is grown on a sheet may meet it quite differently, and its screening of the sheet's gap isn't included.", "A stack has a gap if r²SCAN gives it over 0.3 eV at its one k-point. The others are averaged in, and the mean is unsound if they are the majority.", "By our own rule, a cell is partly crystallised if its cations' strongest Bragg peak is over half a perfect crystal's. Glassy ones have 0.15 to 0.4 of it, and some lie between.", "The hybrid's gaps of these glasses can miss those of real films by about 2 eV either way. Silica's is 9.9 eV against a measured 8.9 (Afanas'ev and Stesmans, 2000).", "The quick quench leaves defects in some films, such as molecules of water, or silicon with under four anions."], "against_photoemission": "This very pair wasn't compared. In the check's SiO₂ on multilayer MoTe₂, the insulator's conduction edge over the channel's valence edge is 0.28 eV below one group's measured value. This design may miss by another amount.", "this_stack": {"electron_barrier_ev": 1.365, "hole_barrier_ev": 4.567, "r2scan_gap_at_one_k_point_ev": 1.531}, "mean_of_all_stacks": {"electron_barrier_ev": 1.732, "hole_barrier_ev": 4.203, "percent_with_a_gap": 100.0}, "partly_crystallised": false, "strongest_bragg_peak_of_the_cations": 0.136, "closest_pair_across_without_hydrogen": {"atoms": "Te–O", "angstrom": 3.4}, "hydrogens_on_no_anion": 0, "oxygens_with_two_or_more_hydrogens": 0, "silicons_with_under_four_anions": 0, "quench_ps": 13.8, "structure_from_learned_potential": {"lattice_angstrom": [[12.271, 0.0, 0.0], [-6.135, 10.627, 0.0], [0.0, 0.0, 27.027]], "sites_fractional": [["Mo", 0.1589, 0.6613, 0.0564], ["Te", 0.8268, 0.3285, 0.9894], ["Te", 0.8249, 0.328, 0.1225], ["Mo", 0.3252, 0.9946, 0.0559], ["Te", 0.9924, 0.6614, 0.9898], ["Te", 0.9924, 0.6607, 0.1232], ["Mo", 0.1579, 0.1605, 0.0569], ["Te", 0.828, 0.8301, 0.9909], ["Te", 0.8256, 0.828, 0.1231], ["Mo", 0.3248, 0.4941, 0.057], ["Te", 0.9921, 0.161, 0.9901], ["Te", 0.9919, 0.1617, 0.1235], ["Mo", 0.492, 0.8282, 0.0559], ["Te", 0.1591, 0.4943, 0.9901], ["Te", 0.1588, 0.4951, 0.1233], ["Mo", 0.4913, 0.3285, 0.0561], ["Te", 0.1581, 0.9945, 0.9898], ["Te", 0.1595, 0.9944, 0.1229], ["Mo", 0.6589, 0.6618, 0.0566], ["Te", 0.323, 0.3267, 0.9903], ["Te", 0.3254, 0.3275, 0.1232], ["Mo", 0.8258, 0.9957, 0.057], ["Te", 0.4906, 0.6597, 0.9905], ["Te", 0.4923, 0.6622, 0.1227], ["Mo", 0.6592, 0.1616, 0.0556], ["Te", 0.325, 0.8276, 0.9894], ["Te", 0.326, 0.8281, 0.1224], ["Mo", 0.8258, 0.495, 0.0563], ["Te", 0.4918, 0.1614, 0.9895], ["Te", 0.4928, 0.1627, 0.1215], ["Mo", 0.9933, 0.8279, 0.0569], ["Te", 0.6584, 0.4946, 0.9898], ["Te", 0.6585, 0.4946, 0.1227], ["Mo", 0.9925, 0.3281, 0.0566], ["Te", 0.6597, 0.9943, 0.9896], ["Te", 0.6573, 0.9946, 0.1226], ["Zr", 0.5672, 0.3554, 0.53], ["O", 0.9821, 0.1081, 0.3814], ["Zr", 0.91, 0.5248, 0.3257], ["O", 0.3757, 0.0394, 0.5193], ["O", 0.9722, 0.6629, 0.3846], ["Si", 0.7323, 0.7985, 0.8445], ["O", 0.8238, 0.1915, 0.7323], ["O", 0.4374, 0.9317, 0.3739], ["O", 0.6969, 0.6752, 0.4921], ["O", 0.0109, 0.0606, 0.7901], ["O", 0.4361, 0.7977, 0.7392], ["Zr", 0.3418, 0.9051, 0.569], ["O", 0.4996, 0.6386, 0.2443], ["Si", 0.3862, 0.0459, 0.6607], ["O", 0.3732, 0.1077, 0.4014], ["O", 0.3752, 0.9779, 0.8221], ["O", 0.6357, 0.2757, 0.5733], ["Zr", 0.7971, 0.749, 0.6511], ["O", 0.8503, 0.6242, 0.6596], ["O", 0.8747, 0.6219, 0.2787], ["Si", 0.2797, 0.3086, 0.5869], ["O", 0.1619, 0.2778, 0.5508], ["O", 0.1682, 0.4007, 0.4696], ["O", 0.1677, 0.65, 0.4596], ["Zr", 0.2958, 0.5551, 0.436], ["Si", 0.6468, 0.1654, 0.601], ["O", 0.9035, 0.9276, 0.6745], ["Zr", 0.0542, 0.5755, 0.5221], ["O", 0.6474, 0.7031, 0.89], ["O", 0.8027, 0.3475, 0.2983], ["Zr", 0.8205, 0.0502, 0.5351], ["O", 0.8833, 0.2618, 0.399], ["Si", 0.0333, 0.5894, 0.7809], ["O", 0.4696, 0.7083, 0.3343], ["O", 0.588, 0.5061, 0.5628], ["O", 0.4759, 0.7114, 0.4539], ["O", 0.8673, 0.8087, 0.4136], ["O", 0.9224, 0.0505, 0.5887], ["O", 0.9328, 0.4918, 0.7408], ["Si", 0.9598, 0.9724, 0.7332], ["O", 0.6451, 0.7161, 0.6891], ["O", 0.9586, 0.8424, 0.7507], ["Si", 0.3449, 0.0272, 0.2508], ["O", 0.6304, 0.0956, 0.3108], ["Zr", 0.6204, 0.828, 0.7341], ["O", 0.0661, 0.5255, 0.3064], ["O", 0.0923, 0.4063, 0.745], ["O", 0.1791, 0.1639, 0.8675], ["O", 0.4083, 0.8059, 0.5302], ["O", 0.7975, 0.4541, 0.3903], ["O", 0.9179, 0.4238, 0.4924], ["O", 0.5051, 0.6682, 0.5473], ["Si", 0.4316, 0.5899, 0.2977], ["O", 0.221, 0.2084, 0.6324], ["O", 0.4237, 0.3607, 0.7691], ["O", 0.6985, 0.0996, 0.5636], ["O", 0.2721, 0.374, 0.7073], ["O", 0.4482, 0.4386, 0.8776], ["Zr", 0.1123, 0.7656, 0.4297], ["O", 0.4027, 0.1752, 0.6811], ["O", 0.2521, 0.1515, 0.7847], ["O", 0.6538, 0.8874, 0.5018], ["Zr", 0.0013, 0.9969, 0.4298], ["O", 0.9571, 0.6879, 0.4812], ["Si", 0.5091, 0.4849, 0.3801], ["O", 0.7049, 0.4476, 0.4783], ["O", 0.9521, 0.2027, 0.5011], ["Si", 0.9593, 0.6058, 0.6339], ["Zr", 0.3308, 0.611, 0.5985], ["O", 0.2323, 0.8896, 0.234], ["O", 0.6388, 0.7532, 0.7981], ["O", 0.5795, 0.126, 0.7276], ["O", 0.0993, 0.6903, 0.6571], ["O", 0.0549, 0.5048, 0.8231], ["Zr", 0.8013, 0.6034, 0.4328], ["O", 0.5023, 0.0621, 0.6216], ["Si", 0.1642, 0.485, 0.327], ["Zr", 0.7068, 0.8048, 0.4382], ["Zr", 0.9215, 0.3626, 0.6926], ["O", 0.3224, 0.1366, 0.2274], ["Zr", 0.2846, 0.2203, 0.7124], ["O", 0.0979, 0.924, 0.8305], ["O", 0.3684, 0.2672, 0.5552], ["O", 0.3948, 0.4768, 0.4128], ["O", 0.9584, 0.2562, 0.8224], ["Si", 0.4941, 0.2406, 0.4189], ["Si", 0.0769, 0.3896, 0.8068], ["O", 0.9645, 0.6347, 0.5733], ["O", 0.7292, 0.1514, 0.2323], ["Zr", 0.3154, 0.327, 0.8335], ["O", 0.1737, 0.797, 0.5363], ["Zr", 0.0282, 0.8231, 0.5404], ["O", 0.3553, 0.7793, 0.6238], ["O", 0.2281, 0.5725, 0.3751], ["O", 0.7354, 0.2104, 0.6517], ["Si", 0.3473, 0.9905, 0.365], ["O", 0.1375, 0.165, 0.4672], ["O", 0.6448, 0.605, 0.3989], ["O", 0.26, 0.5696, 0.6737], ["O", 0.9854, 0.6768, 0.8079], ["O", 0.3509, 0.9418, 0.705], ["Si", 0.1789, 0.4235, 0.6946], ["O", 0.8756, 0.1739, 0.3104], ["Zr", 0.2698, 0.1103, 0.5027], ["Si", 0.9598, 0.2196, 0.3613], ["O", 0.3442, 0.453, 0.6039], ["O", 0.2702, 0.9717, 0.6223], ["Si", 0.7733, 0.208, 0.2898], ["Si", 0.1035, 0.2649, 0.4962], ["O", 0.0997, 0.0723, 0.7044], ["Si", 0.593, 0.0362, 0.2519], ["O", 0.6517, 0.9737, 0.6862], ["Zr", 0.2621, 0.7436, 0.6933], ["O", 0.06, 0.346, 0.6586], ["O", 0.6419, 0.9927, 0.7909], ["O", 0.2055, 0.8821, 0.3747], ["O", 0.8501, 0.772, 0.839], ["O", 0.8208, 0.9602, 0.7481], ["O", 0.2786, 0.51, 0.2899], ["Si", 0.633, 0.6476, 0.5467], ["O", 0.474, 0.0388, 0.2282], ["Si", 0.5096, 0.7777, 0.5079], ["O", 0.1675, 0.6826, 0.7559], ["O", 0.4418, 0.2666, 0.4707], ["Zr", 0.7951, 0.332, 0.4387], ["O", 0.6874, 0.908, 0.3868], ["O", 0.5206, 0.3573, 0.3828], ["O", 0.9157, 0.4581, 0.635], ["Zr", 0.8312, 0.077, 0.8032], ["Si", 0.9717, 0.8, 0.8067], ["Si", 0.6916, 0.1139, 0.7016], ["O", 0.1824, 0.5528, 0.5595], ["O", 0.1325, 0.0201, 0.5535], ["Si", 0.1307, 0.0689, 0.821], ["O", 0.3612, 0.0462, 0.3095], ["Zr", 0.4738, 0.969, 0.7678], ["O", 0.7934, 0.9484, 0.8566], ["O", 0.5701, 0.8985, 0.2628], ["O", 0.2086, 0.4019, 0.8247], ["O", 0.7299, 0.7498, 0.5841], ["O", 0.4815, 0.5011, 0.3223], ["Zr", 0.0534, 0.0312, 0.6237], ["O", 0.9771, 0.8437, 0.6071], ["O", 0.0938, 0.3393, 0.3452], ["O", 0.1187, 0.9335, 0.4632], ["Zr", 0.5575, 0.8921, 0.3414], ["O", 0.8696, 0.9573, 0.4781], ["O", 0.609, 0.2161, 0.4301], ["H", 0.5282, 0.727, 0.2392], ["H", 0.152, 0.8565, 0.2501], ["H", 0.8093, 0.6136, 0.2569], ["H", 0.3564, 0.2134, 0.246], ["H", 0.5128, 0.5263, 0.8815], ["H", 0.4796, 0.446, 0.7586], ["H", 0.6991, 0.6915, 0.9138], ["H", 0.2897, 0.9495, 0.8318]]}, "structure_after_r2scan": {"lattice_angstrom": [[12.271, 0.0, 0.0], [-6.135, 10.627, 0.0], [0.0, 0.0, 27.027]], "sites_fractional": [["Mo", 0.1213, 0.678, 0.055], ["Te", 0.7897, 0.3467, 0.9886], ["Te", 0.788, 0.3447, 0.1217], ["Mo", 0.2884, 0.0125, 0.0548], ["Te", 0.9551, 0.6792, 0.9887], ["Te", 0.9563, 0.6782, 0.1225], ["Mo", 0.1204, 0.1775, 0.0556], ["Te", 0.7913, 0.8477, 0.9908], ["Te", 0.7883, 0.8459, 0.122], ["Mo", 0.2877, 0.5119, 0.0552], ["Te", 0.9553, 0.179, 0.9885], ["Te", 0.9551, 0.1794, 0.1224], ["Mo", 0.455, 0.8449, 0.0538], ["Te", 0.1215, 0.5117, 0.9883], ["Te", 0.1218, 0.5122, 0.122], ["Mo", 0.4547, 0.3458, 0.0548], ["Te", 0.1208, 0.0113, 0.9887], ["Te", 0.1231, 0.0126, 0.1223], ["Mo", 0.6208, 0.6785, 0.0556], ["Te", 0.2861, 0.344, 0.9888], ["Te", 0.2883, 0.3455, 0.1218], ["Mo", 0.7887, 0.0142, 0.0556], ["Te", 0.454, 0.6769, 0.9881], ["Te", 0.4541, 0.6796, 0.1213], ["Mo", 0.6217, 0.179, 0.0544], ["Te", 0.2873, 0.8452, 0.988], ["Te", 0.2896, 0.8451, 0.1207], ["Mo", 0.7895, 0.5129, 0.0557], ["Te", 0.4546, 0.1793, 0.9878], ["Te", 0.4562, 0.1801, 0.1205], ["Mo", 0.9571, 0.8452, 0.0562], ["Te", 0.623, 0.5122, 0.9894], ["Te", 0.6213, 0.512, 0.1219], ["Mo", 0.9557, 0.3455, 0.0553], ["Te", 0.6228, 0.0127, 0.9878], ["Te", 0.6191, 0.0108, 0.1207], ["Zr", 0.5799, 0.3562, 0.5325], ["O", 0.9905, 0.1036, 0.3826], ["Zr", 0.9146, 0.518, 0.3246], ["O", 0.3874, 0.0375, 0.5216], ["O", 0.9782, 0.6579, 0.3835], ["Si", 0.7376, 0.7862, 0.8424], ["O", 0.8325, 0.1865, 0.7329], ["O", 0.4327, 0.9239, 0.375], ["O", 0.6998, 0.6688, 0.4893], ["O", 0.0197, 0.0503, 0.7915], ["O", 0.4469, 0.791, 0.7376], ["Zr", 0.3507, 0.9, 0.5704], ["O", 0.511, 0.6333, 0.246], ["Si", 0.3961, 0.0401, 0.6625], ["O", 0.3784, 0.1027, 0.4078], ["O", 0.3897, 0.9711, 0.8249], ["O", 0.6461, 0.27, 0.5737], ["Zr", 0.8045, 0.7416, 0.647], ["O", 0.8567, 0.616, 0.657], ["O", 0.8614, 0.6024, 0.2796], ["Si", 0.2902, 0.3031, 0.5881], ["O", 0.1731, 0.2741, 0.5519], ["O", 0.1758, 0.3948, 0.4705], ["O", 0.1769, 0.6478, 0.4589], ["Zr", 0.3032, 0.5497, 0.4365], ["Si", 0.6562, 0.1596, 0.602], ["O", 0.9183, 0.9119, 0.6753], ["Zr", 0.0676, 0.572, 0.5219], ["O", 0.6408, 0.6934, 0.8852], ["O", 0.8112, 0.3381, 0.3018], ["Zr", 0.831, 0.042, 0.5371], ["O", 0.8948, 0.2587, 0.3998], ["Si", 0.044, 0.5825, 0.7818], ["O", 0.4735, 0.701, 0.336], ["O", 0.6054, 0.5111, 0.5648], ["O", 0.482, 0.7091, 0.4532], ["O", 0.8761, 0.8058, 0.4131], ["O", 0.9362, 0.0462, 0.5904], ["O", 0.9433, 0.4868, 0.741], ["Si", 0.9711, 0.9634, 0.7342], ["O", 0.6523, 0.7136, 0.6833], ["O", 0.9716, 0.8354, 0.753], ["Si", 0.3538, 0.0514, 0.2546], ["O", 0.6326, 0.0901, 0.3135], ["Zr", 0.6315, 0.823, 0.7317], ["O", 0.0723, 0.521, 0.3063], ["O", 0.1023, 0.401, 0.7448], ["O", 0.1903, 0.1566, 0.8685], ["O", 0.4232, 0.8122, 0.5292], ["O", 0.8064, 0.4492, 0.3916], ["O", 0.9296, 0.4219, 0.4923], ["O", 0.5141, 0.6666, 0.5461], ["Si", 0.4381, 0.5848, 0.2981], ["O", 0.2318, 0.2031, 0.6335], ["O", 0.4323, 0.3491, 0.7694], ["O", 0.7094, 0.0929, 0.5657], ["O", 0.2832, 0.3692, 0.7077], ["O", 0.4629, 0.4324, 0.8766], ["Zr", 0.1182, 0.7603, 0.4276], ["O", 0.4133, 0.1702, 0.6824], ["O", 0.2591, 0.1399, 0.7851], ["O", 0.6641, 0.8843, 0.5005], ["Zr", 0.0128, 0.9926, 0.4297], ["O", 0.9666, 0.6851, 0.48], ["Si", 0.5161, 0.4794, 0.3803], ["O", 0.7145, 0.4448, 0.4793], ["O", 0.9611, 0.1961, 0.5034], ["Si", 0.9681, 0.5986, 0.6329], ["Zr", 0.3421, 0.605, 0.5997], ["O", 0.2323, 0.9219, 0.2368], ["O", 0.6541, 0.7431, 0.7927], ["O", 0.5866, 0.1162, 0.7286], ["O", 0.1075, 0.6851, 0.6567], ["O", 0.0673, 0.4979, 0.823], ["Zr", 0.8074, 0.5981, 0.4325], ["O", 0.5112, 0.0562, 0.6226], ["Si", 0.1696, 0.4787, 0.3263], ["Zr", 0.717, 0.8051, 0.4367], ["Zr", 0.9316, 0.3568, 0.6933], ["O", 0.338, 0.1674, 0.2355], ["Zr", 0.2946, 0.2146, 0.7142], ["O", 0.1047, 0.9147, 0.8338], ["O", 0.381, 0.2656, 0.5562], ["O", 0.4043, 0.4727, 0.4144], ["O", 0.9707, 0.2488, 0.8213], ["Si", 0.5039, 0.2381, 0.4211], ["Si", 0.0895, 0.3828, 0.8068], ["O", 0.9753, 0.6291, 0.5723], ["O", 0.7304, 0.1429, 0.2348], ["Zr", 0.3271, 0.3185, 0.8353], ["O", 0.1847, 0.7913, 0.5372], ["Zr", 0.0401, 0.8199, 0.5391], ["O", 0.3648, 0.7733, 0.6239], ["O", 0.2312, 0.5617, 0.3758], ["O", 0.7424, 0.2072, 0.6531], ["Si", 0.3496, 0.9914, 0.367], ["O", 0.1467, 0.1598, 0.4684], ["O", 0.6536, 0.5989, 0.3974], ["O", 0.2664, 0.5625, 0.6737], ["O", 0.9965, 0.669, 0.8093], ["O", 0.3594, 0.9347, 0.7065], ["Si", 0.1882, 0.4161, 0.6948], ["O", 0.8767, 0.1599, 0.312], ["Zr", 0.2827, 0.1065, 0.5024], ["Si", 0.9665, 0.213, 0.3611], ["O", 0.3561, 0.4481, 0.6049], ["O", 0.2786, 0.9655, 0.6246], ["Si", 0.7764, 0.1972, 0.2918], ["Si", 0.1127, 0.2592, 0.4975], ["O", 0.108, 0.0685, 0.7053], ["Si", 0.5901, 0.0344, 0.2534], ["O", 0.6637, 0.9705, 0.6843], ["Zr", 0.2699, 0.7375, 0.6935], ["O", 0.0691, 0.3378, 0.6588], ["O", 0.6519, 0.9808, 0.7882], ["O", 0.2049, 0.887, 0.3748], ["O", 0.8553, 0.759, 0.8396], ["O", 0.8342, 0.9581, 0.7454], ["O", 0.2855, 0.5067, 0.2897], ["Si", 0.6437, 0.6488, 0.545], ["O", 0.4773, 0.0511, 0.2321], ["Si", 0.5188, 0.7769, 0.5067], ["O", 0.1781, 0.6771, 0.7562], ["O", 0.4562, 0.2677, 0.4732], ["Zr", 0.8055, 0.3272, 0.4393], ["O", 0.6897, 0.9036, 0.3862], ["O", 0.5262, 0.3507, 0.3836], ["O", 0.9278, 0.4517, 0.6345], ["Zr", 0.8432, 0.0694, 0.8029], ["Si", 0.9804, 0.7911, 0.8092], ["Si", 0.7005, 0.1082, 0.7023], ["O", 0.1984, 0.5508, 0.5583], ["O", 0.1472, 0.0162, 0.5543], ["Si", 0.1399, 0.0595, 0.8228], ["O", 0.3726, 0.0592, 0.314], ["Zr", 0.4828, 0.9588, 0.7694], ["O", 0.7989, 0.9365, 0.8538], ["O", 0.5566, 0.8926, 0.2644], ["O", 0.2217, 0.3947, 0.8233], ["O", 0.7441, 0.7589, 0.5794], ["O", 0.4848, 0.4935, 0.323], ["Zr", 0.0656, 0.0239, 0.6248], ["O", 0.9833, 0.8366, 0.6044], ["O", 0.0986, 0.3316, 0.3428], ["O", 0.1283, 0.9287, 0.4646], ["Zr", 0.554, 0.885, 0.342], ["O", 0.8805, 0.9534, 0.4781], ["O", 0.6188, 0.2128, 0.4307], ["H", 0.5252, 0.7146, 0.2354], ["H", 0.1532, 0.9189, 0.2329], ["H", 0.8275, 0.6038, 0.2478], ["H", 0.3909, 0.251, 0.248], ["H", 0.5285, 0.5207, 0.8802], ["H", 0.4895, 0.4352, 0.7601], ["H", 0.6747, 0.7121, 0.9184], ["H", 0.3084, 0.9337, 0.8404]]}, "definitions": "The barrier for holes is the channel's valence edge less the insulator's, and that for electrons is the insulator's conduction edge less the channel's. By our own rule, the glass's valence edge passes over one filled level for every 20 anions, which in oxides usually puts it 0.2 to 0.7 eV under the highest, and with nitrogen can put it further. Its conduction edge passes over up to as many empty levels that are spread over fewer than ten atoms.", "run_times": ["r²SCAN and HSE06 on the channel in our DFT code, 2 runs (3 to 12 atoms): 17 to 235 s each on 16 vCPUs (AMD EPYC, Intel Xeon).", "melt, quench and vibrations of the glass with PET-MAD, 6 runs (108 atoms): 3,154 to 3,234 s each on 4 vCPUs (AMD EPYC).", "r²SCAN relaxation of the glass in our DFT code, 6 runs (108 atoms): 109 to 678 s each on 16 vCPUs (AMD EPYC, Intel Xeon).", "levels of the glass in our DFT code, once with HSE06 and twice with dielectric-dependent PBE0, 6 runs (108 atoms): 219 to 726 s each on 16 vCPUs (AMD EPYC, Intel Xeon).", "melt and quench of the film with PET-MAD, 16 runs (156 atoms): 1,976 to 2,989 s each on 4 vCPUs (AMD EPYC).", "relaxation of the sheet on the film with PET-MAD and D3, 16 runs (192 atoms): 530 to 849 s each on 4 vCPUs (AMD EPYC).", "r²SCAN+rVV10 relaxation of the stack in our DFT code, 16 runs (192 atoms): 101 to 195 s each on 16 vCPUs (AMD EPYC, Intel Xeon)."]}